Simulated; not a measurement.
{"formula": "Rb3Ho(PO4)2", "space_group": "P-3m1", "property": "band gap", "method": {"name": "HSE06, without phonons or spin–orbit coupling", "program": "our DFT code"}, "notes": ["Real 4f levels can lie within the gap, and absorb light below it.", "The remaining notes are on the crystal's structure and ground state.", "Ho is calculated as trivalent, with its 4f electrons held in the core, so their moment and levels are left out. Its PAW file is pslibrary's, regenerated with an added f projector that was set by agreement with VASP."], "structure": {"cell": {"a": 5.684, "c": 8.075}, "sites": [["Rb", "1a", 0, 0, 0], ["Rb", "2d", "1/3", "2/3", 0.2494], ["Ho", "1b", 0, 0, 0.5], ["P", "2d", "1/3", "2/3", 0.7253], ["O", "2d", "1/3", "2/3", 0.9128], ["O", "6i", 0.1852, 0.8148, 0.6587]], "relaxed_in": "r²SCAN", "starting_structure": "a calculated one from the Alexandria database"}, "values": {"band_gap_eV": 6.53, "gap_type": "indirect", "valence_top_at": "A", "conduction_bottom_at": "Γ", "least_direct_gap_eV": 6.7, "least_direct_gap_at": "Γ"}, "ground_state": {"method": "r²SCAN", "program": "our DFT code", "energy_above_hull_meV_per_atom": 0, "band_gap_eV": 5.55, "magnetic_order_without_4f_moments": "none"}, "notes_on_the_results": {"on_the_method": {"known_error": "In our tests on 19 crystals other than halides to which it gave over 6 eV, HSE06 missed the measured gap, mostly an edge of absorption, by 0.65 eV on average, and was usually too narrow."}}, "run_times": {"this_property": ["Our DFT code, HSE06 single point with band energies (14 atoms, 36 k-points, bands at 3 k-points): 48 s on 16 vCPUs (Intel Xeon)."]}}